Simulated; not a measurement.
{"material": "amorphous Al₀.₆Ti₀.₄O₁.₇ on monolayer MoTe₂", "family": "amorphous insulators on monolayer channels", "design": {"channel": "MoTe2", "host": "Al", "guest": "Ti", "share": 0.4, "nitrogen": 0}, "what": "one periodic stack of amorphous Al₀.₆Ti₀.₄O₁.₇ and monolayer MoTe₂, with two interfaces", "formula": "Al34Mo12Ti23H8O101Te24", "method": "A stack is periodic, with one perfect trigonal prismatic sheet of 12 formula units between the two faces of a film of the insulator. The film was melted and quenched alone by the learned potential PET-MAD, with every mass set to 25 u, and four hydrogens on each face, which extra anions balance (two H₂O in an oxide). Restraints kept it within 21 Å, the anions apart, and each hydrogen on an anion near its face. That potential, with D3's dispersion, laid the sheet on the film and set the stack's height. Then r²SCAN+rVV10 relaxed its atoms for up to about eight steps at Γ, and r²SCAN at one other k-point lined up the sheet and the film's middle by the potentials at their atoms. The insulator's edges are medians over 6 cells of the glass alone, which PET-MAD quenched and r²SCAN relaxed. They are from PBE0 with 1/ε∞ of exact exchange, in one snapshot of PET-MAD's zero-point and 300 K vibrations. The sheet is cut from the 2H crystal, as r²SCAN+rVV10 relaxes that. Its edges are the free sheet's in HSE06, each moved as spin–orbit coupling moves r²SCAN's. The code is our DFT code, but for the crystal, the spin–orbit shifts and the glass's ε∞, which are VASP's.", "check_against_measurements": {"summary": "This method failed its check, against 20 barriers for holes by photoemission on MoS₂ and WS₂ of one or more layers. A change of insulator was 1.31 eV off (root mean square), where 0.5 was allowed and predicting no change gives 1.28. The values were 1.0 eV off, and the worst, one each of TiO₂ and ZnO, 2.5 eV. Three changes of channel on silica were 0.95 eV off, against 0.57. Six conduction edges by internal photoemission were from 0.4 eV too low to 1.4 eV too high. These figures are from before hydrogen was tethered to the anions in the melt. The channel's gap, which the barrier for electrons subtracts, is unchecked, as are the density, the permittivity and the bonds.", "properties": {}}, "caveats": ["The barriers rest on the dipoles of the film's faces, which the potential and the assumed amount of hydrogen set, and the standard errors leave that out. The potential feels no long-range field, and nothing keeps a film unpolarised. So a stack's barriers are for the film's middle, between faces whose own can differ by 2 eV. An insulator that is grown on a sheet may meet it quite differently, and its screening of the sheet's gap isn't included.", "A stack has a gap if r²SCAN gives it over 0.3 eV at its one k-point. The others are averaged in, and the mean is unsound if they are the majority.", "By our own rule, a cell is partly crystallised if its cations' strongest Bragg peak is over half a perfect crystal's. Glassy ones have 0.15 to 0.4 of it, and some lie between.", "The hybrid's gaps of these glasses can miss those of real films by about 2 eV either way. Silica's is 9.9 eV against a measured 8.9 (Afanas'ev and Stesmans, 2000).", "The quick quench leaves defects in some films, such as molecules of water, or silicon with under four anions."], "this_stack": {"electron_barrier_ev": 0.624, "hole_barrier_ev": 3.859, "r2scan_gap_at_one_k_point_ev": 0.669}, "mean_of_all_stacks": {"electron_barrier_ev": 0.632, "hole_barrier_ev": 3.848, "percent_with_a_gap": 100.0}, "partly_crystallised": false, "strongest_bragg_peak_of_the_cations": 0.158, "closest_pair_across_without_hydrogen": {"atoms": "Te–O", "angstrom": 3.06}, "hydrogens_on_no_anion": 0, "oxygens_with_two_or_more_hydrogens": 0, "quench_ps": 14.1, "structure_from_learned_potential": {"lattice_angstrom": [[12.271, 0.0, 0.0], [-6.135, 10.627, 0.0], [0.0, 0.0, 27.192]], "sites_fractional": [["Mo", 0.1435, 0.6553, 0.0644], ["Te", 0.8107, 0.3226, 0.9979], ["Te", 0.8114, 0.3237, 0.1302], ["Mo", 0.3113, 0.9902, 0.065], ["Te", 0.978, 0.6561, 0.9981], ["Te", 0.9764, 0.6556, 0.1302], ["Mo", 0.1453, 0.1573, 0.0637], ["Te", 0.8116, 0.8233, 0.9976], ["Te", 0.8096, 0.8208, 0.1301], ["Mo", 0.3119, 0.4904, 0.0634], ["Te", 0.9772, 0.1563, 0.9981], ["Te", 0.9784, 0.1568, 0.1295], ["Mo", 0.4785, 0.8222, 0.0647], ["Te", 0.1445, 0.4903, 0.9974], ["Te", 0.145, 0.4893, 0.1298], ["Mo", 0.476, 0.3218, 0.0626], ["Te", 0.1456, 0.9897, 0.9984], ["Te", 0.1436, 0.9902, 0.1303], ["Mo", 0.6434, 0.6566, 0.0631], ["Te", 0.3106, 0.3233, 0.9968], ["Te", 0.3119, 0.3237, 0.1295], ["Mo", 0.8108, 0.9888, 0.0642], ["Te", 0.4775, 0.6573, 0.9969], ["Te", 0.4782, 0.6551, 0.1302], ["Mo", 0.6449, 0.1563, 0.0642], ["Te", 0.3109, 0.8228, 0.9996], ["Te", 0.3109, 0.8219, 0.1305], ["Mo", 0.8108, 0.4895, 0.0638], ["Te", 0.4774, 0.1541, 0.9981], ["Te", 0.4787, 0.1581, 0.1299], ["Mo", 0.9776, 0.8228, 0.0642], ["Te", 0.6442, 0.4892, 0.9972], ["Te", 0.6411, 0.4883, 0.1281], ["Mo", 0.9779, 0.324, 0.0639], ["Te", 0.6439, 0.9885, 0.9984], ["Te", 0.6452, 0.9897, 0.1303], ["O", 0.5842, 0.0545, 0.7168], ["O", 0.1978, 0.1016, 0.5695], ["Al", 0.4403, 0.8122, 0.8315], ["O", 0.7125, 0.2276, 0.5099], ["Ti", 0.499, 0.8246, 0.5133], ["Al", 0.0062, 0.4148, 0.3536], ["O", 0.9357, 0.2488, 0.3633], ["O", 0.5673, 0.3609, 0.4868], ["O", 0.4259, 0.4692, 0.3157], ["O", 0.0256, 0.4446, 0.5512], ["O", 0.5885, 0.3031, 0.682], ["O", 0.2919, 0.2537, 0.7753], ["Ti", 0.4574, 0.6025, 0.6112], ["O", 0.6585, 0.4785, 0.3225], ["Al", 0.3308, 0.9053, 0.4715], ["Al", 0.7352, 0.6089, 0.2777], ["O", 0.183, 0.6402, 0.5981], ["Al", 0.9459, 0.186, 0.4205], ["O", 0.0373, 0.134, 0.6219], ["Ti", 0.2317, 0.1169, 0.3167], ["O", 0.8182, 0.0922, 0.8651], ["O", 0.2573, 0.6725, 0.7323], ["O", 0.7683, 0.5576, 0.2238], ["O", 0.4551, 0.4848, 0.5501], ["Al", 0.5475, 0.4097, 0.5475], ["Ti", 0.006, 0.7614, 0.6102], ["Al", 0.1192, 0.1448, 0.5263], ["O", 0.3226, 0.5504, 0.3939], ["Ti", 0.2258, 0.1546, 0.7222], ["O", 0.6385, 0.1566, 0.9129], ["Al", 0.94, 0.0479, 0.67], ["Al", 0.1961, 0.4473, 0.4388], ["Ti", 0.8222, 0.5366, 0.3616], ["O", 0.4887, 0.9574, 0.4592], ["O", 0.6401, 0.0763, 0.8189], ["O", 0.0651, 0.6579, 0.499], ["O", 0.8399, 0.6573, 0.6637], ["O", 0.4991, 0.2758, 0.5828], ["O", 0.2959, 0.1914, 0.6594], ["O", 0.3294, 0.0225, 0.5058], ["O", 0.1716, 0.2845, 0.6898], ["O", 0.3932, 0.2233, 0.3044], ["Al", 0.6379, 0.8072, 0.7555], ["Al", 0.9087, 0.9471, 0.3616], ["O", 0.5633, 0.2262, 0.7818], ["O", 0.2396, 0.5311, 0.5006], ["O", 0.9025, 0.0335, 0.3121], ["O", 0.3259, 0.4275, 0.6285], ["O", 0.6467, 0.2062, 0.4231], ["O", 0.1528, 0.8453, 0.5743], ["O", 0.1077, 0.5236, 0.399], ["O", 0.042, 0.6257, 0.6716], ["O", 0.3114, 0.3985, 0.4624], ["Al", 0.1032, 0.0299, 0.4226], ["O", 0.8876, 0.4487, 0.3397], ["O", 0.4179, 0.9059, 0.7839], ["O", 0.1218, 0.4793, 0.6636], ["O", 0.8424, 0.2366, 0.7482], ["Ti", 0.8539, 0.5719, 0.5328], ["O", 0.973, 0.6612, 0.3974], ["O", 0.7662, 0.8557, 0.4866], ["Al", 0.4012, 0.8266, 0.7259], ["Al", 0.7393, 0.0889, 0.7217], ["Al", 0.5218, 0.6436, 0.3097], ["O", 0.4498, 0.352, 0.3955], ["O", 0.0437, 0.045, 0.7196], ["O", 0.0431, 0.9253, 0.3619], ["Al", 0.6215, 0.3551, 0.7437], ["Al", 0.3066, 0.433, 0.5236], ["O", 0.3403, 0.7712, 0.3788], ["Al", 0.9943, 0.8841, 0.7081], ["Al", 0.5758, 0.4468, 0.4343], ["O", 0.1871, 0.2974, 0.552], ["O", 0.8483, 0.4422, 0.4928], ["O", 0.8041, 0.0974, 0.4542], ["Al", 0.4326, 0.711, 0.3987], ["Ti", 0.2725, 0.0093, 0.5669], ["O", 0.1991, 0.8305, 0.4309], ["O", 0.795, 0.8099, 0.3865], ["Ti", 0.5272, 0.1991, 0.6325], ["O", 0.6447, 0.153, 0.6132], ["O", 0.8197, 0.0913, 0.6661], ["O", 0.3113, 0.8376, 0.6751], ["O", 0.6482, 0.9697, 0.5254], ["Ti", 0.8033, 0.1905, 0.6139], ["O", 0.5158, 0.7561, 0.4548], ["O", 0.8691, 0.8806, 0.6699], ["Ti", 0.2684, 0.45, 0.3379], ["Al", 0.7328, 0.1925, 0.8619], ["Al", 0.6948, 0.3345, 0.466], ["Al", 0.7371, 0.7216, 0.6754], ["Al", 0.2298, 0.5702, 0.7808], ["Ti", 0.6714, 0.7558, 0.4305], ["O", 0.7181, 0.4519, 0.4145], ["O", 0.3064, 0.4876, 0.7512], ["O", 0.5964, 0.8278, 0.8198], ["O", 0.0642, 0.4725, 0.7831], ["O", 0.369, 0.6253, 0.2968], ["Al", 0.9061, 0.858, 0.5096], ["O", 0.4614, 0.89, 0.888], ["O", 0.3226, 0.7855, 0.5123], ["Al", 0.714, 0.9868, 0.8191], ["O", 0.0249, 0.3202, 0.4609], ["O", 0.6457, 0.6788, 0.2725], ["Al", 0.5315, 0.0743, 0.7742], ["O", 0.8056, 0.4595, 0.7462], ["Ti", 0.9144, 0.3252, 0.5128], ["O", 0.1571, 0.2037, 0.2974], ["O", 0.474, 0.716, 0.5606], ["O", 0.4209, 0.4859, 0.8432], ["Al", 0.4917, 0.3736, 0.3315], ["O", 0.8799, 0.6849, 0.3128], ["Al", 0.0177, 0.5015, 0.6194], ["Al", 0.263, 0.9489, 0.6747], ["O", 0.149, 0.9458, 0.2819], ["O", 0.867, 0.6933, 0.4859], ["O", 0.1149, 0.4116, 0.31], ["O", 0.9159, 0.7962, 0.5688], ["O", 0.5455, 0.4415, 0.7568], ["O", 0.1888, 0.3251, 0.3863], ["O", 0.7068, 0.5165, 0.5578], ["O", 0.9742, 0.759, 0.7455], ["O", 0.8411, 0.3392, 0.8424], ["O", 0.6145, 0.5986, 0.4432], ["O", 0.8693, 0.1773, 0.5504], ["O", 0.5218, 0.7976, 0.7197], ["O", 0.6073, 0.6564, 0.6359], ["Ti", 0.9147, 0.6161, 0.7119], ["O", 0.9363, 0.2206, 0.2486], ["O", 0.3247, 0.6552, 0.8296], ["O", 0.0391, 0.9044, 0.4662], ["O", 0.1371, 0.741, 0.3249], ["O", 0.7027, 0.7204, 0.7366], ["Ti", 0.2058, 0.2431, 0.623], ["Ti", 0.4039, 0.4219, 0.7819], ["Al", 0.2216, 0.6645, 0.6671], ["O", 0.2679, 0.0318, 0.7277], ["O", 0.7612, 0.9791, 0.759], ["O", 0.0974, 0.8828, 0.6615], ["O", 0.2406, 0.1309, 0.3842], ["Ti", 0.0221, 0.7436, 0.4556], ["O", 0.1819, 0.156, 0.4664], ["O", 0.882, 0.3495, 0.6284], ["O", 0.9814, 0.0671, 0.4073], ["Al", 0.2868, 0.2752, 0.4222], ["O", 0.3673, 0.0403, 0.6252], ["Ti", 0.1747, 0.7032, 0.3828], ["Ti", 0.2486, 0.4561, 0.6838], ["O", 0.9493, 0.593, 0.5881], ["O", 0.9579, 0.0273, 0.5226], ["Ti", 0.6477, 0.0974, 0.4652], ["Ti", 0.1799, 0.6286, 0.533], ["Ti", 0.8959, 0.3803, 0.7797], ["O", 0.3587, 0.6323, 0.6536], ["Al", 0.0387, 0.8067, 0.3227], ["Al", 0.81, 0.0194, 0.5116], ["O", 0.5613, 0.7287, 0.3657], ["Ti", 0.0006, 0.1989, 0.3049], ["H", 0.1895, 0.9299, 0.2547], ["H", 0.347, 0.6902, 0.2986], ["H", 0.7882, 0.4914, 0.2253], ["H", 0.8671, 0.1464, 0.2342], ["H", 0.3916, 0.5467, 0.8475], ["H", 0.3878, 0.8503, 0.9084], ["H", 0.9078, 0.1278, 0.8661], ["H", 0.5672, 0.0724, 0.9072]]}, "structure_after_r2scan": {"lattice_angstrom": [[12.271, 0.0, 0.0], [-6.135, 10.627, 0.0], [0.0, 0.0, 27.192]], "sites_fractional": [["Mo", 0.1256, 0.5614, 0.0738], ["Te", 0.7938, 0.2294, 0.0081], ["Te", 0.7899, 0.2284, 0.1394], ["Mo", 0.2901, 0.8947, 0.0746], ["Te", 0.958, 0.5627, 0.0081], ["Te", 0.9586, 0.5614, 0.1392], ["Mo", 0.1252, 0.0623, 0.0742], ["Te", 0.7914, 0.7287, 0.0078], ["Te", 0.7903, 0.7307, 0.1394], ["Mo", 0.2908, 0.3957, 0.0741], ["Te", 0.9586, 0.0639, 0.0082], ["Te", 0.9574, 0.0617, 0.1399], ["Mo", 0.4594, 0.7299, 0.0739], ["Te", 0.1252, 0.3956, 0.0075], ["Te", 0.1264, 0.397, 0.141], ["Mo", 0.4574, 0.2284, 0.073], ["Te", 0.1246, 0.8955, 0.0082], ["Te", 0.1247, 0.8959, 0.1408], ["Mo", 0.6248, 0.561, 0.0739], ["Te", 0.2903, 0.2289, 0.0075], ["Te", 0.2923, 0.2293, 0.1399], ["Mo", 0.79, 0.8962, 0.0733], ["Te", 0.4583, 0.5621, 0.0079], ["Te", 0.4588, 0.5623, 0.1402], ["Mo", 0.6247, 0.0611, 0.0733], ["Te", 0.2917, 0.7291, 0.0083], ["Te", 0.2918, 0.7281, 0.1401], ["Mo", 0.7895, 0.395, 0.0736], ["Te", 0.4559, 0.0598, 0.0079], ["Te", 0.4586, 0.0627, 0.1396], ["Mo", 0.9581, 0.7299, 0.0744], ["Te", 0.6243, 0.395, 0.0066], ["Te", 0.6218, 0.3928, 0.1396], ["Mo", 0.9604, 0.2312, 0.0747], ["Te", 0.6243, 0.8954, 0.0066], ["Te", 0.6251, 0.8961, 0.1401], ["O", 0.5917, 0.0824, 0.7145], ["O", 0.2008, 0.1202, 0.5675], ["Al", 0.4384, 0.8359, 0.8301], ["O", 0.7178, 0.2458, 0.5069], ["Ti", 0.5037, 0.841, 0.5096], ["Al", 0.0106, 0.4343, 0.3525], ["O", 0.9407, 0.2676, 0.3611], ["O", 0.5739, 0.3805, 0.4848], ["O", 0.4331, 0.4847, 0.3139], ["O", 0.0346, 0.4651, 0.5494], ["O", 0.6015, 0.3275, 0.6761], ["O", 0.2978, 0.2791, 0.7726], ["Ti", 0.4624, 0.6208, 0.6089], ["O", 0.6659, 0.499, 0.3224], ["Al", 0.3369, 0.9258, 0.4689], ["Al", 0.7428, 0.6261, 0.2757], ["O", 0.189, 0.6636, 0.5952], ["Al", 0.9525, 0.205, 0.4181], ["O", 0.0388, 0.1534, 0.6197], ["Ti", 0.2399, 0.1463, 0.3119], ["O", 0.8027, 0.1106, 0.8699], ["O", 0.2615, 0.6909, 0.7286], ["O", 0.779, 0.5652, 0.2255], ["O", 0.4581, 0.5, 0.5481], ["Al", 0.5496, 0.4247, 0.5455], ["Ti", 0.015, 0.7808, 0.6083], ["Al", 0.1229, 0.1623, 0.5237], ["O", 0.3258, 0.563, 0.3893], ["Ti", 0.2296, 0.1769, 0.7206], ["O", 0.6302, 0.1975, 0.9124], ["Al", 0.9446, 0.0688, 0.6688], ["Al", 0.202, 0.4653, 0.435], ["Ti", 0.8289, 0.5565, 0.3603], ["O", 0.4946, 0.9794, 0.4556], ["O", 0.6415, 0.1043, 0.8176], ["O", 0.0724, 0.6787, 0.4976], ["O", 0.8419, 0.6765, 0.6626], ["O", 0.5009, 0.2868, 0.5784], ["O", 0.2971, 0.2107, 0.6572], ["O", 0.3368, 0.0425, 0.5041], ["O", 0.1743, 0.306, 0.6873], ["O", 0.4017, 0.2426, 0.3017], ["Al", 0.6416, 0.8336, 0.7551], ["Al", 0.9176, 0.9673, 0.3596], ["O", 0.5595, 0.2493, 0.7764], ["O", 0.2455, 0.5496, 0.497], ["O", 0.9311, 0.06, 0.3091], ["O", 0.3318, 0.4472, 0.627], ["O", 0.6577, 0.2302, 0.42], ["O", 0.1615, 0.8684, 0.5731], ["O", 0.1121, 0.5429, 0.3978], ["O", 0.0474, 0.6504, 0.6678], ["O", 0.3186, 0.4164, 0.4597], ["Al", 0.1083, 0.0458, 0.4203], ["O", 0.8931, 0.4683, 0.3373], ["O", 0.4204, 0.9291, 0.7805], ["O", 0.1249, 0.5005, 0.6599], ["O", 0.8477, 0.2633, 0.7457], ["Ti", 0.8539, 0.5948, 0.5324], ["O", 0.9788, 0.6742, 0.3966], ["O", 0.7694, 0.872, 0.4835], ["Al", 0.4044, 0.8464, 0.7239], ["Al", 0.7449, 0.1134, 0.7218], ["Al", 0.5252, 0.6574, 0.3051], ["O", 0.4545, 0.3668, 0.3934], ["O", 0.0476, 0.0657, 0.7179], ["O", 0.0452, 0.9362, 0.3639], ["Al", 0.6259, 0.378, 0.7384], ["Al", 0.3112, 0.4511, 0.5205], ["O", 0.3434, 0.7871, 0.3775], ["Al", 0.9991, 0.9048, 0.7064], ["Al", 0.5806, 0.4646, 0.4318], ["O", 0.1906, 0.3159, 0.549], ["O", 0.853, 0.464, 0.4937], ["O", 0.8088, 0.1146, 0.451], ["Al", 0.4344, 0.7235, 0.3939], ["Ti", 0.2814, 0.0334, 0.5652], ["O", 0.2043, 0.8505, 0.4287], ["O", 0.7959, 0.8324, 0.3822], ["Ti", 0.5365, 0.2169, 0.6291], ["O", 0.6506, 0.1674, 0.6089], ["O", 0.8248, 0.1119, 0.666], ["O", 0.3154, 0.8593, 0.6732], ["O", 0.6523, 0.9858, 0.5224], ["Ti", 0.8098, 0.2073, 0.6122], ["O", 0.5188, 0.7742, 0.4501], ["O", 0.8748, 0.9016, 0.6675], ["Ti", 0.2708, 0.4586, 0.3329], ["Al", 0.7271, 0.2158, 0.8639], ["Al", 0.7033, 0.3563, 0.4644], ["Al", 0.7409, 0.7439, 0.6749], ["Al", 0.2312, 0.5907, 0.7784], ["Ti", 0.6737, 0.7742, 0.4265], ["O", 0.7255, 0.4722, 0.4137], ["O", 0.3075, 0.5073, 0.7484], ["O", 0.5941, 0.8505, 0.8184], ["O", 0.0653, 0.4994, 0.7802], ["O", 0.3695, 0.6318, 0.292], ["Al", 0.909, 0.8737, 0.5067], ["O", 0.4577, 0.9158, 0.885], ["O", 0.3291, 0.8049, 0.5086], ["Al", 0.7103, 0.0099, 0.8211], ["O", 0.0269, 0.3382, 0.4594], ["O", 0.6502, 0.6918, 0.2688], ["Al", 0.5343, 0.0989, 0.7716], ["O", 0.8078, 0.4818, 0.7439], ["Ti", 0.9199, 0.3454, 0.5117], ["O", 0.1833, 0.2547, 0.2972], ["O", 0.4759, 0.7299, 0.5563], ["O", 0.4416, 0.5206, 0.8364], ["Al", 0.5005, 0.3915, 0.3296], ["O", 0.886, 0.7052, 0.3121], ["Al", 0.0215, 0.5207, 0.6161], ["Al", 0.2676, 0.9711, 0.6735], ["O", 0.1437, 0.9728, 0.2794], ["O", 0.869, 0.7101, 0.4821], ["O", 0.1192, 0.4335, 0.3088], ["O", 0.9194, 0.8062, 0.5652], ["O", 0.5486, 0.4659, 0.7469], ["O", 0.1868, 0.3411, 0.3859], ["O", 0.7066, 0.5353, 0.5579], ["O", 0.9784, 0.7791, 0.7436], ["O", 0.839, 0.3593, 0.8409], ["O", 0.6182, 0.6168, 0.4389], ["O", 0.8746, 0.1964, 0.548], ["O", 0.5281, 0.8224, 0.717], ["O", 0.6128, 0.6783, 0.6341], ["Ti", 0.9188, 0.6366, 0.71], ["O", 0.9465, 0.2472, 0.2474], ["O", 0.3274, 0.6782, 0.8257], ["O", 0.0446, 0.9222, 0.4653], ["O", 0.1425, 0.7648, 0.3233], ["O", 0.709, 0.7488, 0.7359], ["Ti", 0.2078, 0.2631, 0.6211], ["Ti", 0.4122, 0.4474, 0.7769], ["Al", 0.2254, 0.6869, 0.6641], ["O", 0.2713, 0.054, 0.7262], ["O", 0.7628, 0.0049, 0.7609], ["O", 0.1019, 0.9035, 0.6598], ["O", 0.2411, 0.1507, 0.3795], ["Ti", 0.027, 0.761, 0.4538], ["O", 0.1879, 0.1726, 0.464], ["O", 0.8854, 0.3678, 0.6241], ["O", 0.9858, 0.0839, 0.4064], ["Al", 0.2904, 0.2926, 0.4194], ["O", 0.3731, 0.0619, 0.6244], ["Ti", 0.1788, 0.7229, 0.3805], ["Ti", 0.2523, 0.4787, 0.6811], ["O", 0.953, 0.611, 0.5858], ["O", 0.9609, 0.0436, 0.5205], ["Ti", 0.6538, 0.1179, 0.4612], ["Ti", 0.1874, 0.6483, 0.5302], ["Ti", 0.8968, 0.4027, 0.7795], ["O", 0.3629, 0.6531, 0.6497], ["Al", 0.0446, 0.8302, 0.3194], ["Al", 0.8133, 0.036, 0.5081], ["O", 0.5629, 0.7433, 0.361], ["Ti", 0.013, 0.2261, 0.3024], ["H", 0.1629, 0.961, 0.2458], ["H", 0.34, 0.69, 0.2862], ["H", 0.829, 0.5259, 0.2306], ["H", 0.879, 0.1779, 0.2297], ["H", 0.4145, 0.582, 0.8429], ["H", 0.4034, 0.869, 0.9117], ["H", 0.8606, 0.1103, 0.8936], ["H", 0.5562, 0.1144, 0.9097]]}, "definitions": "The barrier for holes is the channel's valence edge less the insulator's, and that for electrons is the insulator's conduction edge less the channel's. By our own rule, the glass's valence edge passes over one filled level for every 20 anions, which in oxides usually puts it 0.2 to 0.7 eV under the highest, and with nitrogen can put it further. Its conduction edge passes over up to as many empty levels that are spread over fewer than ten atoms.", "run_times": ["r²SCAN and HSE06 on the channel in our DFT code, 2 runs (3 to 12 atoms): 17 to 235 s each on 16 vCPUs (AMD EPYC, Intel Xeon).", "melt, quench and vibrations of the glass with PET-MAD, 6 runs (116 atoms): 2,642 to 3,675 s each on 4 vCPUs (AMD EPYC).", "r²SCAN relaxation of the glass in our DFT code, 6 runs (116 atoms): 158 to 396 s each on 16 vCPUs (AMD EPYC, Intel Xeon).", "levels of the glass in our DFT code, once with HSE06 and twice with dielectric-dependent PBE0, 6 runs (116 atoms): 231 to 496 s each on 16 vCPUs (AMD EPYC, Intel Xeon).", "melt and quench of the film with PET-MAD, 16 runs (166 atoms): 1,756 to 3,753 s each on 4 vCPUs (AMD EPYC, Intel Xeon).", "relaxation of the sheet on the film with PET-MAD and D3, 16 runs (202 atoms): 472 to 1,254 s each on 4 vCPUs (AMD EPYC).", "r²SCAN+rVV10 relaxation of the stack in our DFT code, 16 runs (202 atoms): 132 to 558 s each on 16 vCPUs (AMD EPYC, Intel Xeon)."]}